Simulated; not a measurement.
{"formula": "Y2Zn3Al", "space_group": "Imm2", "property": "electric field gradients and quadrupole couplings", "method": {"name": "r²SCAN", "program": "dft", "known_error": "In our tests on 74 crystals, 83 quadrupole couplings of various elements lay typically 10% from the measured ones, and within 25% four times in five, though small ones can be far off."}, "notes": ["The gradients are for atoms at rest. Vzz is the tensor's principal value of largest size. A coupling is the size of eQVzz/h, for the isotope's tabulated quadrupole moment Q (Stone, IAEA, INDC(NDS)-0833, 2021). A site's number counts its element's sites in the structure's order.", "The remaining notes are on the crystal's structure and ground state.", "The crystal lies 77 meV per atom above another structure of this formula, one built by analogy with a form of Ca₂Zn₃Ga, in space group Cm."], "caution": "Some of these results are doubtful; see the notes after them.", "values": {"sites": {"Y1": {"Vzz_1e21_V_per_m2": -1.38, "asymmetry": 0.91}, "Y2": {"Vzz_1e21_V_per_m2": 2.1, "asymmetry": 0.8}, "Zn1": {"Vzz_1e21_V_per_m2": -3.91, "asymmetry": 0.76, "isotope": "67Zn", "quadrupole_coupling_size_MHz": 11.5, "highest_NQR_line_MHz": 3.18}, "Zn2": {"Vzz_1e21_V_per_m2": 6.64, "asymmetry": 0.14, "isotope": "67Zn", "quadrupole_coupling_size_MHz": 19.6, "highest_NQR_line_MHz": 5.85}, "Zn3": {"Vzz_1e21_V_per_m2": -3.68, "asymmetry": 0.6, "isotope": "67Zn", "quadrupole_coupling_size_MHz": 10.8, "highest_NQR_line_MHz": 3.06}, "Al": {"Vzz_1e21_V_per_m2": 2.73, "asymmetry": 0.25, "Vzz_axis": "along a", "isotope": "27Al", "quadrupole_coupling_size_MHz": 9.66, "highest_NQR_line_MHz": 2.86}}}, "structure": {"cell": {"a": 3.86, "b": 4.281, "c": 15.223}, "sites": [["Y", "2a", 0, 0, 0], ["Y", "2b", 0, 0.5, 0.2558], ["Zn", "2a", 0, 0, 0.4255], ["Zn", "2a", 0, 0, 0.5866], ["Zn", "2b", 0, 0.5, 0.8322], ["Al", "2b", 0, 0.5, 0.6679]], "relaxed_in": "r²SCAN", "starting_structure": "a calculated one from the Alexandria database"}, "ground_state": {"method": "r²SCAN", "program": "dft", "energy_above_hull_meV_per_atom": 77, "magnetic_order": "none"}, "notes_on_the_results": {"notes": ["By Löwdin's projections, Al's p orbital along the axis of Vzz holds 0.89 electrons, and the two across it 1.08 each on average. These counts move charge from anions to cations, so they compare only between sites with like neighbours, and to about 0.03 electron. In our tests an imbalance of under 0.2 electron followed the gradient poorly.", "At Y1, Y2, Zn1, Zn2 and Zn3, a coarser mesh of k-points may change the gradient by up to a quarter, or by 0.04 × 10²¹ V/m² where it is small.", "Where the asymmetry is near 1, Vzz's sign and axis say little."]}, "run_times": {"this_property": ["r²SCAN single point with electric field gradients, 2 runs (6 atoms): 20 s (1,728 k-points) and 30 s (3,087 k-points) on 16 vCPUs (Intel Xeon).", "r²SCAN single point (6 atoms, 720 k-points): 33 s on 4 vCPUs (Intel Xeon).", "Together these used 16 vCPU-minutes."]}}